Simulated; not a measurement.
{"formula": "Ac2MgRuO6", "space_group": "Fm-3m", "property": "band gap", "method": {"name": "HSE06, without phonons or spin–orbit coupling", "program": "dft", "known_error": "In our one test on a magnet of a 4d or 5d metal HSE06's gap was about 2 eV wider than the measured one, and in 44 magnetic insulators of 3d metals it missed by 0.7 eV on average."}, "notes": ["The least direct gap is taken within one spin.", "HSE06's band edges were sought on its k-mesh, at points where the ground state's bands lie at or near their edges, and where its own levels pointed to a narrower gap. So a place that symmetry doesn't fix is usually taken from those bands, and is only rough.", "HSE06 with spin–orbit coupling isn't set up here for magnets.", "Spin–orbit coupling, which is left out, may change this gap.", "Coordinates of k are in the reciprocal axes of the conventional cell.", "The remaining notes are on the crystal's structure and ground state.", "The magnetic orders were compared without spin–orbit coupling, which is strong on Ru, and can change which is lowest.", "r²SCAN can choose the wrong magnetic order, or give one to a crystal that really has none."], "caution": "Some of these results are doubtful; see the notes after them.", "values": {"band_gap_eV": 1.65, "gap_type": "indirect", "valence_top_at": "near k = (0.96, 0.5, 0.04)", "conduction_bottom_at": "Γ", "least_direct_gap_eV": 1.92, "least_direct_gap_at": "near k = (0.96, 0.5, 0.04)", "band_gap_with_spin_orbit_eV": null}, "structure": {"cell": {"a": 7.978}, "sites": [["Mg", "4a", 0, 0, 0], ["Ac", "8c", 0.25, 0.25, 0.25], ["Ru", "4b", 0.5, 0.5, 0.5], ["O", "24e", 0.2522, 0, 0]], "relaxed_in": "r²SCAN", "starting_structure": "a calculated one from the Alexandria database"}, "ground_state": {"method": "r²SCAN", "program": "dft", "energy_above_hull_meV_per_atom": 0, "band_gap_eV": 0.22, "band_gap_with_spin_orbit_eV": 0.21, "magnetic_order": "ferromagnetic"}, "notes_on_the_results": {"notes": ["Both edges belong to the minority spin.", "HSE06 can hold up moments and open a false gap in a compound of a 4d or 5d metal that is really a metal, as many ruthenates and molybdates are.", "The remaining notes are on the crystal's structure and ground state.", "A distortion to a lower symmetry strains the crystal by up to 1.1% and shifts atoms by up to 0.02 Å, which is averaged out in the structure that is given."]}, "run_times": {"this_property": ["HSE06 single point with band energies (10 atoms, 4×4×4 k-mesh, bands at 3 k-points, spin-polarised): 60 s on 16 vCPUs (Intel Xeon)."]}}